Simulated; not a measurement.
{"formula": "MgAg5Ga6", "space_group": "C2/m", "property": "plasma frequency and Fermi velocity", "method": {"name": "r²SCAN", "program": "The DFT code and BoltzTraP2 26.3.1", "known_error": "In our tests on 28 metals, its plasma frequencies missed the measured ones by 13% in the median and were mostly too high, most of all in the magnets Fe and FeSn, at 1.7 and 2.6 times the measured."}, "notes": ["BoltzTraP2 interpolated the bands from 6318 irreducible k-points. The sums over the Fermi surface are at 300 K, without spin–orbit coupling. The plasma frequency is Drude's, unscreened. All electrons are taken to have one mean free path λ, which isn't calculated. Correlations that make electrons heavier are left out."], "structure": {"cell": {"a": 9.124, "b": 8.916, "c": 5.184, "beta": 101.23}, "sites": [["Mg", "2a", 0, 0, 0], ["Ag", "2d", 0, 0.5, 0.5], ["Ag", "4g", 0, 0.3313, 0], ["Ag", "4h", 0, 0.1667, 0.5], ["Ga", "4i", 0.2528, 0, 0.738], ["Ga", "8j", 0.2457, 0.3323, 0.7512]], "relaxed_in": "r²SCAN", "starting_structure": "a calculated one from the Alexandria database"}, "values": {"plasma_frequency_eV": 7.85, "rms_fermi_velocity_1e5_m_per_s": 11.5, "resistivity_times_mean_free_path_1e-16_ohm_m2": 9.6, "lowest_plasma_frequency_eV": 6.54, "highest_plasma_frequency_eV": 8.72, "resistivity_times_mean_free_path_along_best_axis_1e-16_ohm_m2": 8.01, "resistivity_times_mean_free_path_along_worst_axis_1e-16_ohm_m2": 13.3}, "ground_state": {"method": "r²SCAN", "program": "dft", "energy_above_hull_meV_per_atom": 60, "magnetic_order": "none"}, "notes_on_the_results": {"notes": ["The plasma frequency is 8.72 eV at 4° from c, 8.12 along b and 6.54 at 4° from the normal to the bc plane, with a root mean square of 7.85. On their own k-mesh, these sums have 0.31 states per eV and atom at the Fermi level.", "The resistivity times λ is 8.01 × 10⁻¹⁶ Ω m² at 2° from c, 8.91 along b and 13.3 at 2° from the normal to the bc plane, with a harmonic mean of 9.60."]}, "run_times": {"this_property": ["r²SCAN single point with band energies, 15 runs (12 atoms, 252 k-points): from 13 s (bands at 100 k-points) to 45 s (bands at 1,074 k-points) on 16 vCPUs (AMD EPYC), summing to 7.5 min.", "BoltzTraP2, band interpolation and Boltzmann transport, 4 runs (12 atoms, 8 bands): from 13 s (100 irreducible k-points) to 38 s (2,147 irreducible k-points) on 4 vCPUs (AMD EPYC), summing to 87 s.", "BoltzTraP2, band interpolation and Boltzmann transport (12 atoms, 8 bands, 6,318 irreducible k-points): 1.9 min on 32 vCPUs (AMD EPYC).", "Together these used 3.1 vCPU-hours."]}}